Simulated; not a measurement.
{"material": "Pm-3m NbIr₃(110) on Cmce Ga(001)", "family": "joints between two conductors", "design": {"substrate": "Ga", "film": "NbIr3", "fit": 1}, "method": "One abrupt interface between two stoichiometric slabs in vacuum, at 0 K, with the film strained to the substrate. Indices are on the axes of each space group's standard setting. Each crystal was relaxed beforehand in r²SCAN+rVV10 in VASP. The learned potential PET-MAD ranked its faces and endings, and with D3 chose the arrangement, and but for magnetic metals and some other magnets set the film's thinning and inner displacements and each slab's far face, which DFT holds as they are. r²SCAN+rVV10 in our DFT code (PAW, 480 eV, dipole correction) relaxed up to 6 Å on each side of the interface, and the same atoms of each slab alone, for up to three pairs of endings. The values are those of the pair with the highest work of separation less the cost of its two cuts, which is the potential's less what the bare slabs gain in DFT.", "check_against_measurements": {"summary": "The works were compared with published values for 30 pairs. The 6 pairs of solid elements, whose values rest on estimated surface energies, were 0.27 J/m² off (root mean square), but the 24 of a metal on a carbide, nitride or boride, mostly measured as liquid drops and then raised by 28% (the median by which the solid metals' calculated surface energies exceed their liquids' measured surface tensions), were 1.3 J/m² too high on average, and their differences hardly beat predicting none (1.15 against 1.26 J/m²). The work functions of 41 faces, nearly all of elements, were 0.31 eV off, and 0.11 eV too low on average. Works between other compounds, and the distance, are unchecked. About a fifth of the library was added after this comparison: most of its magnets, ordered alloys and semimetals, every crystal of over 24 atoms, and those with Pr, Nd or a noble gas.", "properties": {"work of separation": {"bar": "missed, with an error in a change of 1.18 J/m², against a bar of 0.45 and 1.44 for predicting no change", "least_change_taken_as_resolved": "1.45 J/m²"}, "contact potential": {"bar": "missed, with an error in a change of 0.41 eV, against a bar of 0.30 and 0.82 for predicting no change", "least_change_taken_as_resolved": "0.45 eV"}}}, "warnings": ["Nothing tests how far the two crystals would react in time, or whether this interface could be grown. Other faces, endings or oxygen contents can give very different values."], "caution": "Some of these results are doubtful; see the notes after them.", "substrate": {"formula": "Ga", "space_group": "Cmce", "lattice_lengths_A": [4.465, 7.564, 4.483], "face": "(001)", "cells_in_the_ending": 1, "outer_planes_before_relaxing": "Ga, Ga at 0.8 Å, Ga at 2.2 Å, Ga at 3.0 Å", "bare_work_function_eV": 4.19}, "film": {"formula": "NbIr3", "space_group": "Pm-3m", "lattice_lengths_A": [3.888, 3.888, 3.888], "face": "(110)", "cells_in_the_ending": 1, "outer_planes_before_relaxing": "Ir₂, NbIr at 1.4 Å, Ir₂ at 2.7 Å", "on_the_relaxed_bare_face": "each element's outermost atom lies at a depth of 0.0 Å for Ir and 1.2 Å for Nb", "note": "The lattice lengths are the unstrained crystal's, and the bare levels the strained film's.", "bare_work_function_eV": 4.62}, "fit": "4 cells of NbIr₃(110) on 5 of Ga(001), with [001] along [310], in 84.4 Å² and 140 atoms; the film is strained by +0.4% and −1.7% in the plane and +0.6% along its normal", "values": {"work_of_separation_J_per_m2": 4.26, "shortest_distance_across_A": 2.45, "contact_potential_eV": 0.44}, "standard_errors": {}, "definitions": {"work_of_separation_J_per_m2": "The energy to part the interface into two relaxed slabs, with the film still strained.", "shortest_distance_across_A": "The shortest distance between an atom of the substrate and one of the film.", "contact_potential_eV": "The film's work function less the substrate's, on the bare faces that join."}, "search": ["the learned potential PET-MAD, with D3's dispersion, relaxed 32 placings of 2 pairs of endings, and has a work of separation of 4.23 J/m² for this one", "Ga ends, before relaxing and in one cell of its face, in Ga, Ga at 0.8 Å, Ga at 2.2 Å, Ga at 3.0 Å", "NbIr₃ ends, before relaxing and in one cell of its face, in Ir₂, NbIr at 1.4 Å, Ir₂ at 2.7 Å"], "other_endings": ["in the same DFT with NbIr₃ ending in NbIr, Ir₂ at 1.4 Å, NbIr at 2.7 Å, which ranks 0.75 J/m² behind: contact potential −0.25 eV and work of separation 3.50 J/m², with a bare work function of 3.93 eV for NbIr₃ and Ir–Ga nearest across (its joined cell's furthest atom, of Ga, moved 2.06 Å; less sure, for a rearranged joined cell and the start of a reaction or of mixing)"], "bonding": "shortest distance across 2.45 Å (Ir–Ga, the film's atom first); contacts within 1.17 times their covalent radii and 0.7 Å of both atoms' shortest: Ir–Ga 42.6 per nm² at 2.45–2.86 Å, Nb–Ga 3.6 per nm² at 2.77 Å", "structure": {"cell_A": [[0.147, 7.69, 0.0], [-10.905, 3.845, 0.0], [0.0, 0.0, 38.4]], "symbols": "Ga Ga Ga Ga Ga Ga Ga Ga Ga Ga Ga Ga Ga Ga Ga Ga Ga Ga Ga Ga Ga Ga Ga Ga Ga Ga Ga Ga Ga Ga Ga Ga Ga Ga Ga Ga Ga Ga Ga Ga Ga Ga Ga Ga Ga Ga Ga Ga Ga Ga Ga Ga Ga Ga Ga Ga Ga Ga Ga Ga Nb Ir Ir Ir Nb Ir Ir Ir Nb Ir Ir Ir Nb Ir Ir Ir Nb Ir Ir Ir Nb Ir Ir Ir Nb Ir Ir Ir Nb Ir Ir Ir Nb Ir Ir Ir Nb Ir Ir Ir Nb Ir Ir Ir Nb Ir Ir Ir Nb Ir Ir Ir Nb Ir Ir Ir Nb Ir Ir Ir Nb Ir Ir Ir Nb Ir Ir Ir Nb Ir Ir Ir Nb Ir Ir Ir Nb Ir Ir Ir", "substrate_atoms": 60, "positions_from_the_learned_potential_A": [[-6.6, 5.72, 6.53], [-4.38, 4.54, 6.51], [-7.66, 7.21, 8.53], [-3.24, 4.57, 9.07], [-6.4, 6.37, 10.71], [-4.36, 5.17, 11.43], [-7.62, 7.09, 12.92], [-3.13, 4.42, 13.68], [-6.4, 6.33, 15.35], [-4.26, 5.18, 15.94], [-6.87, 8.46, 18.2], [-4.01, 4.85, 18.43], [-8.73, 9.57, 6.53], [-6.51, 8.39, 6.51], [-9.79, 11.06, 8.53], [-5.37, 8.42, 9.07], [-8.52, 10.21, 10.71], [-6.49, 9.01, 11.43], [-9.74, 10.94, 12.92], [-5.27, 8.3, 13.66], [-8.54, 10.44, 15.15], [-6.75, 8.85, 15.73], [-9.53, 3.44, 17.55], [-4.07, 8.61, 18.42], [-0.09, 1.88, 6.53], [-8.78, 4.54, 6.51], [-1.15, 3.37, 8.53], [-7.64, 4.57, 9.07], [-10.79, 6.37, 10.71], [-8.76, 5.17, 11.43], [-1.11, 3.25, 12.92], [-7.49, 4.54, 13.67], [-0.06, 2.55, 15.37], [-8.72, 5.42, 16.06], [-1.4, 3.47, 17.55], [-7.12, 5.03, 18.2], [-2.21, 5.72, 6.53], [0.01, 4.54, 6.51], [-3.27, 7.21, 8.53], [-9.76, 8.42, 9.07], [-2.0, 6.37, 10.71], [0.03, 5.17, 11.43], [-3.23, 7.09, 12.92], [-9.67, 8.29, 13.67], [-1.92, 6.35, 15.09], [-10.65, 8.97, 15.98], [-1.56, 6.14, 17.61], [-9.69, 8.46, 18.35], [-4.48, 1.88, 6.53], [-2.11, 8.39, 6.51], [-5.54, 3.37, 8.53], [-1.12, 0.73, 9.07], [-4.27, 2.52, 10.71], [-2.24, 1.32, 11.43], [-5.5, 3.25, 12.92], [-0.98, 0.66, 13.68], [-4.29, 2.46, 15.17], [-2.34, 1.14, 16.01], [-5.8, 3.12, 17.07], [-1.2, 1.0, 18.29], [-6.82, 8.66, 31.89], [-9.57, 8.66, 31.87], [-5.5, 6.73, 30.71], [-8.22, 6.73, 30.7], [-9.57, 8.66, 29.26], [-6.82, 8.66, 29.28], [-8.23, 6.73, 27.87], [-5.49, 6.73, 27.87], [-6.82, 8.66, 26.5], [-9.57, 8.66, 26.5], [-5.49, 6.74, 25.11], [-8.23, 6.73, 25.11], [-9.57, 8.66, 23.74], [-6.82, 8.65, 23.73], [-8.24, 6.74, 22.37], [-5.48, 6.72, 22.36], [-6.82, 8.65, 20.99], [-9.58, 8.67, 21.02], [-5.49, 6.74, 19.58], [-8.25, 6.75, 19.64], [-6.9, 4.81, 31.89], [-9.64, 4.81, 31.87], [-5.57, 2.89, 30.71], [-8.15, 10.58, 30.7], [-9.64, 4.81, 29.26], [-6.9, 4.81, 29.28], [-8.15, 10.58, 27.87], [-5.57, 2.89, 27.87], [-6.9, 4.81, 26.5], [-9.64, 4.81, 26.5], [-5.56, 2.89, 25.11], [-8.16, 10.58, 25.11], [-9.64, 4.81, 23.69], [-6.9, 4.82, 23.73], [-8.16, 10.57, 22.38], [-5.55, 2.9, 22.37], [-6.91, 4.8, 20.98], [-9.62, 4.81, 21.0], [-5.57, 2.9, 19.55], [-8.13, 10.56, 19.62], [-1.41, 4.81, 31.89], [-4.15, 4.81, 31.87], [-0.08, 2.89, 30.71], [-2.81, 2.89, 30.7], [-4.15, 4.81, 29.26], [-1.41, 4.81, 29.28], [-2.81, 2.89, 27.87], [-0.08, 2.89, 27.87], [-1.41, 4.81, 26.5], [-4.15, 4.81, 26.5], [-0.07, 2.89, 25.11], [-2.82, 2.89, 25.11], [-4.15, 4.82, 23.73], [-1.41, 4.81, 23.7], [-2.82, 2.9, 22.35], [-0.06, 2.9, 22.37], [-1.39, 4.8, 20.85], [-4.14, 4.8, 21.0], [-0.06, 2.85, 19.64], [-2.82, 2.82, 19.56], [-1.48, 0.97, 31.89], [-4.08, 8.66, 31.87], [-0.01, 6.73, 30.71], [-2.73, 6.73, 30.7], [-4.08, 8.66, 29.26], [-1.48, 0.97, 29.28], [-2.74, 6.73, 27.87], [-0.0, 6.73, 27.87], [-1.48, 0.97, 26.5], [-4.08, 8.66, 26.5], [0.0, 6.74, 25.11], [-2.74, 6.73, 25.11], [-4.08, 8.66, 23.73], [-1.48, 0.97, 23.74], [-2.75, 6.73, 22.36], [0.0, 6.72, 22.35], [-1.46, 0.96, 21.05], [-4.09, 8.67, 21.03], [0.04, 6.8, 19.54], [-2.75, 6.78, 19.63]], "relaxed_positions_A": [[-6.6, 5.72, 6.53], [-4.38, 4.54, 6.51], [-7.66, 7.21, 8.53], [-3.24, 4.57, 9.07], [-6.4, 6.37, 10.71], [-4.36, 5.17, 11.43], [-7.62, 7.09, 12.92], [-3.11, 4.42, 13.7], [-6.79, 5.95, 15.73], [-4.3, 5.31, 15.88], [-6.94, 8.5, 18.18], [-4.05, 4.82, 18.38], [-8.73, 9.57, 6.53], [-6.51, 8.39, 6.51], [-9.79, 11.06, 8.53], [-5.37, 8.42, 9.07], [-8.52, 10.21, 10.71], [-6.49, 9.01, 11.43], [-9.74, 10.94, 12.92], [-5.28, 8.23, 13.7], [-8.46, 10.44, 15.15], [-6.9, 8.53, 15.64], [-9.62, 3.45, 17.41], [-4.18, 8.6, 18.39], [-0.09, 1.88, 6.53], [-8.78, 4.54, 6.51], [-1.15, 3.37, 8.53], [-7.64, 4.57, 9.07], [-10.79, 6.37, 10.71], [-8.76, 5.17, 11.43], [-1.11, 3.25, 12.92], [-7.47, 4.52, 13.68], [-0.06, 2.62, 15.31], [-9.56, 6.08, 17.38], [-1.53, 3.45, 17.46], [-7.14, 4.9, 18.18], [-2.21, 5.72, 6.53], [0.01, 4.54, 6.51], [-3.27, 7.21, 8.53], [-9.76, 8.42, 9.07], [-2.0, 6.37, 10.71], [0.03, 5.17, 11.43], [-3.23, 7.09, 12.92], [-9.62, 8.3, 13.69], [-1.99, 6.44, 15.1], [-10.68, 9.11, 15.94], [-1.66, 6.02, 17.59], [-9.8, 8.62, 18.39], [-4.48, 1.88, 6.53], [-2.11, 8.39, 6.51], [-5.54, 3.37, 8.53], [-1.12, 0.73, 9.07], [-4.27, 2.52, 10.71], [-2.24, 1.32, 11.43], [-5.5, 3.25, 12.92], [-0.96, 0.63, 13.7], [-4.33, 2.46, 15.1], [-2.33, 1.28, 15.96], [-5.84, 3.04, 16.96], [-1.39, 0.94, 18.26], [-6.9, 8.64, 31.85], [-9.64, 8.64, 31.84], [-5.57, 6.72, 30.67], [-8.3, 6.72, 30.67], [-9.64, 8.64, 29.22], [-6.9, 8.64, 29.24], [-8.3, 6.72, 27.84], [-5.57, 6.72, 27.84], [-6.9, 8.64, 26.46], [-9.64, 8.64, 26.46], [-5.56, 6.72, 25.07], [-8.31, 6.72, 25.08], [-9.64, 8.64, 23.68], [-6.9, 8.64, 23.7], [-8.3, 6.72, 22.32], [-5.57, 6.72, 22.33], [-6.9, 8.65, 20.95], [-9.66, 8.65, 20.99], [-5.57, 6.72, 19.54], [-8.32, 6.72, 19.54], [-6.97, 4.79, 31.85], [-9.71, 4.8, 31.84], [-5.65, 2.87, 30.67], [-8.22, 10.56, 30.67], [-9.72, 4.8, 29.22], [-6.97, 4.8, 29.24], [-8.23, 10.56, 27.84], [-5.64, 2.87, 27.84], [-6.97, 4.8, 26.46], [-9.72, 4.8, 26.46], [-5.64, 2.88, 25.07], [-8.23, 10.56, 25.08], [-9.72, 4.8, 23.63], [-6.98, 4.8, 23.7], [-8.24, 10.56, 22.34], [-5.64, 2.88, 22.33], [-6.99, 4.79, 20.94], [-9.69, 4.79, 20.96], [-5.65, 2.91, 19.48], [-8.23, 10.54, 19.54], [-1.48, 4.79, 31.85], [-4.22, 4.8, 31.84], [-0.16, 2.87, 30.67], [-2.88, 2.87, 30.67], [-4.23, 4.8, 29.22], [-1.48, 4.8, 29.24], [-2.89, 2.87, 27.84], [-0.15, 2.87, 27.84], [-1.48, 4.8, 26.46], [-4.23, 4.8, 26.46], [-0.15, 2.88, 25.07], [-2.89, 2.87, 25.08], [-4.23, 4.8, 23.67], [-1.48, 4.8, 23.68], [-2.89, 2.88, 22.33], [-0.15, 2.89, 22.33], [-1.48, 4.78, 20.82], [-4.21, 4.79, 20.97], [-0.14, 2.82, 19.54], [-2.9, 2.8, 19.54], [-1.56, 0.95, 31.85], [-4.15, 8.64, 31.84], [-0.09, 6.72, 30.67], [-2.81, 6.72, 30.67], [-4.15, 8.64, 29.22], [-1.56, 0.95, 29.24], [-2.81, 6.72, 27.84], [-0.08, 6.72, 27.84], [-1.56, 0.95, 26.46], [-4.15, 8.64, 26.46], [-0.07, 6.72, 25.07], [-2.82, 6.72, 25.08], [-4.15, 8.64, 23.67], [-1.55, 0.95, 23.72], [-2.81, 6.71, 22.34], [-0.08, 6.71, 22.33], [-1.54, 0.96, 21.02], [-4.19, 8.65, 21.0], [-0.07, 6.79, 19.51], [-2.84, 6.78, 19.6]], "largest_force_eV_per_A": 0.045}, "notes_on_the_results": {"warnings": ["The joined cell has rearranged, moving an atom of Ga in Ga by 1.9 Å, and another search could end elsewhere."]}, "run_times": ["structure search with the learned potential PET-MAD and D3 (140 atoms): 364 s on 16 vCPUs (Intel Xeon).", "r²SCAN+rVV10 relaxation of a slab in our DFT code, 5 runs (60 to 140 atoms): 97 to 777 s each on 16 vCPUs (Intel Xeon).", "r²SCAN+rVV10 single point of a slab in our DFT code, 2 runs (140 atoms): 246 to 253 s each on 60 vCPUs (AMD EPYC).", "r²SCAN+rVV10 single point of a slab in our DFT code, 3 runs (60 to 80 atoms): 174 to 347 s each on 16 vCPUs (Intel Xeon)."]}